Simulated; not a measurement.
{"step": "TaF2* + H* → TaF* + HF*", "face": "TaSi₂(10-12)", "about": "Part of a network of reactions for the thermal atomic layer deposition of TaSi2 on itself. The slab was cut from the crystal at rev-vdW-DF2's lattice (a = 4.800, c = 6.586 Å), and is 7.6 Å thick, with its lowest 52% of atoms held and Si outermost. In rev-vdW-DF2 it had the lowest surface energy of 24 endings of 6 low-index faces that aren't polar, each in its smallest cell, at chemical potentials midway between those of the film's equilibria with its two neighbouring solids. In rev-vdW-DF2's tests of this slab with Cl, CO and an adatom, a finer k-mesh than the energies' moved an energy of adsorption by up to 0.009 eV (0.6%), a wider cell (where the site was the same) by 0.01 eV (0.7%), and more held layers by 0.06 eV (3.8%), where the percentages are of those energies' mean size.", "method": "Plane-wave PAW DFT in our DFT code. rev-vdW-DF2 made the structures and vibrations, from starts that learned potentials proposed, and r²SCAN+rVV10, optB88-vdW and RPBE are single points on those structures. optB88-vdW is close kin to rev-vdW-DF2, so their agreement shows little, and RPBE has no dispersion, so it binds large fragments too weakly. A star marks what is adsorbed. Each fragment is alone in its cell on a clean face, where a film that grows is crowded and rough. Energies are electronic, with no zero-point energy unless they say so. The slab is Ta27Si60, with its lowest 45 atoms held, in a cell of 1.53 nm² by 22.5 Å, with a dipole correction. Its k-mesh is 2×2 shifted for structures and 3×3 shifted for energies, which are extrapolated from a Gaussian smearing of 0.2 eV. Each energy had a search for lower electronic states. rev-vdW-DF2's also tested for a magnet, and the other methods have spin only where it found one. Wavenumbers are with the slab held still, so by the reduced mass the stretch of a bond to one of its atoms is too low, by up to about half where that atom is much the lighter. Reactants and products are each at their lowest found, and apart, from runs that aren't among those timed here. Atoms count as bonded within 1.22 times the sum of their covalent radii plus 0.1 Å, and hollows of different stacking aren't told apart.", "search": "The learned potential PET-MAD began 36 scans and 80 guesses with the bonds half made, and refined the lowest, which it also tried at 24 other places. Another learned potential climbed from 32 copies of the lowest tops. DFT tried 3 of the lowest paths, and a lower one may exist. Moves between sites and conformers are taken to be faster than the step. One calculator jumped between all these structures, which is the likely cause of any warning on its trajectory's energy.", "known_errors": ["Against 15 barriers of small molecules on Ru, Rh, Ir and NiAl, derived from measurements (three are those of functionals that match molecular beams, one of them RPBE), the mean absolute error was 0.41 eV (46% of the mean size) in rev-vdW-DF2, 0.50 (55%) in r²SCAN+rVV10, 0.35 (39%) in optB88-vdW and 0.16 (18%) in RPBE. On average rev-vdW-DF2 put the 7 from the gas 0.56 eV (77%) too low, the 5 splittings on the surface 0.29 eV (31%) too low and the 3 recombinations 0.28 eV (22%) too high. In rev-vdW-DF2, 29 differences between them of over 0.2 eV (0.87 on average) were 58% off, and 86% had the right sign. So rev-vdW-DF2 missed our pass mark (0.2 eV and 25%, with differences under 50% off and 85% right in sign). RPBE met it. Trends between faces are barely tested. No measured case had a halogen, a precursor or a large ligand, or was on Mo or a silicide.", "In all 26 whole reactions that were checked against tabulated enthalpies (of metal halides, carbonyls and RuO₄), all four methods put the way from the gaseous precursor to the film too far uphill, by a mean 1.6 to 1.9 eV a molecule (47% to 57% of the mean size). Their spread doesn't show this error, and how it's shared among the steps is unknown.", "A random 162 steps were searched again on PET-MAD alone, about three times as hard and from another seed. In rev-vdW-DF2 its top was over 0.1 eV lower (about 14% of a typical barrier) in 24, and that much higher in 11. Only 10 of the lower ones were converged saddles that lead to the products, and those were at most 0.5 eV lower.", "As a test of the program alone, VASP made r²SCAN+rVV10 single points on the same structures for 1099 steps of smaller fragments without spin. Its barriers differed from our DFT code's by a mean 0.004 eV (0.6% of their mean size), and by at most 0.03."], "outcome": "The top is a saddle that was converged on DFT's forces, with a negative curvature along its mode. DFT relaxations from its two sides gave the structures before and after it. Those could stop at 0.05 eV/Å, so either may be a shelf and no true minimum. It's the highest point of a path of several stages, not all of which DFT followed.", "top_above_the_reactants_eV": {"r²SCAN+rVV10": 1.63, "optB88-vdW": 1.57, "RPBE": 1.48}, "reaction_energy_eV": {"rev-vdW-DF2": 1.23, "r²SCAN+rVV10": 1.38, "optB88-vdW": 1.27, "RPBE": 0.99, "range": "0.39 eV, 32% of their mean size (0.15 eV without RPBE)", "signs": "agree"}, "rates": {"about": "By transition-state theory, at kT/h over the highest in free energy of the top and the two sides, with no tunnelling, diffusion or count of equivalent paths. Where two fragments meet, a constant is per site, and is to be multiplied by both coverages. The adsorbate's atoms vibrate harmonically on a rigid slab, with imaginary modes and those under 50 cm⁻¹ raised to that, which understates the entropy of what is loosely bound.", "°C": [200, 300, 400], "forward": {"rev-vdW-DF2_zero_point_change_to_the_top_eV": -0.09, "rev-vdW-DF2_prefactor_over_the_top_at_300_°C_per_s": "6.6e+12", "log10_rate_constant_per_s": {"rev-vdW-DF2": [-2.4, 0.3, 2.3], "r²SCAN+rVV10": [-3.6, -0.7, 1.4], "optB88-vdW": [-3.0, -0.2, 1.8], "RPBE": [-2.1, 0.6, 2.4], "range": [1.5, 1.3, 1.0], "range_without_RPBE": [1.2, 1.0, 0.9]}}, "backward": {"rev-vdW-DF2_zero_point_change_to_the_top_eV": -0.13, "rev-vdW-DF2_prefactor_over_the_top_at_300_°C_per_s": "1.9e+11", "log10_rate_constant_per_s": {"rev-vdW-DF2": [9.7, 10.0, 10.2], "r²SCAN+rVV10": [10.1, 10.3, 10.4], "optB88-vdW": [9.5, 9.8, 10.0], "RPBE": [7.5, 8.1, 8.6], "range": [2.6, 2.2, 1.8], "range_without_RPBE": [0.6, 0.5, 0.4]}}}, "in_rev-vdW-DF2": {"apart": {"TaF2*": "Ta to 5 Si and 2 Ta", "H*": "H to 1 Si and 1 Ta", "TaF*": "Ta to 5 Si and 2 Ta", "HF*": "no bond to the slab"}, "along_the_path": {"before": {"eV_against_the_top_on_the_structures_mesh": -1.14, "parting_Ta1–F2_Å": 1.9, "forming_F2–H4_Å": 2.48, "bonded": "Ta to 5 Si and 2 Ta; H to 1 Si and 1 Ta"}, "top": {"eV_against_the_top_on_the_structures_mesh": 0.0, "parting_Ta1–F2_Å": 2.16, "forming_F2–H4_Å": 1.23, "bonded": "Ta to 5 Si and 2 Ta"}, "after": {"eV_against_the_top_on_the_structures_mesh": -0.26, "parting_Ta1–F2_Å": 2.48, "forming_F2–H4_Å": 0.96, "bonded": "Ta to 5 Si and 2 Ta"}}, "at_the_top": {"bonds_to_the_slab_Å": {"Ta1–Si(s)": [2.61, 2.66, 2.67, 2.71, 2.92], "Ta1–Ta(s)": [3.12, 3.38]}, "own_bonds_Å": {"Ta1–F2": 2.16, "Ta1–F3": 1.89, "Ta1–H4": 2.22, "F2–H4": 1.23}, "bader_charge_e": 0.4, "bader_charges_e": {"Ta1": 1.53, "F2": -0.68, "F3": -0.65, "H4": 0.19}, "work_function_eV": {"clean": 4.94, "with_it": 5.21}, "d_band_centre_of_the_bonded_atoms_when_clean_eV": 0.62, "largest_move_of_a_slab_atom_Å": 0.22, "wavenumbers_cm-1": "1009i 69 83 111 124 140 157 218 444 534 616 1004", "structure_Å": "Ta1 0.00 0.00 0.97; F2 0.01 1.62 2.40; F3 0.25 -1.06 2.51; H4 -0.43 2.14 1.38; Si(s) -0.15 0.29 -1.63; Ta(s) -2.54 -0.68 -0.71; Ta(s) 0.60 2.83 -0.78; Si(s) 1.67 -1.29 -0.66; Si(s) -0.93 -2.56 -0.08; Si(s) 2.31 1.04 0.01; Si(s) -1.79 1.74 0.03"}}, "run_times": ["a search for a fragment's poses with the learned potential PET-MAD (90 atoms): 473 s on 16 vCPUs (AMD EPYC).", "a search for a step's saddles with the learned potential PET-MAD (91 atoms): 3,408 s on 16 vCPUs (AMD EPYC).", "rev-vdW-DF2 search for a saddle and its ends in our DFT code, with the learned potential PET-MAD choosing the steps, 2 runs (91 atoms): 594 to 1,855 s each on 16 vCPUs (AMD EPYC).", "rev-vdW-DF2 relaxation of a slab in our DFT code (87 atoms): 36 s on 16 vCPUs (AMD EPYC).", "rev-vdW-DF2 single point on a slab in our DFT code, with a search for lower electronic states, 3 runs (87 to 91 atoms): 24 to 387 s each on 16 vCPUs (AMD EPYC).", "r²SCAN+rVV10 single point on a slab in our DFT code, with a search for lower electronic states, 2 runs (87 to 91 atoms): 109 to 200 s each on 16 vCPUs (AMD EPYC).", "optB88-vdW single point on a slab in our DFT code, with a search for lower electronic states, 2 runs (87 to 91 atoms): 45 to 86 s each on 16 vCPUs (AMD EPYC).", "RPBE single point on a slab in our DFT code, with a search for lower electronic states, 2 runs (87 to 91 atoms): 39 to 78 s each on 16 vCPUs (AMD EPYC).", "searches for saddles and their ends with a learned potential, and not DFT (91 atoms): 19 s on one shared H100.", "rev-vdW-DF2 force constants of an adsorbate by finite differences in our DFT code (91 atoms): 618 s on 16 vCPUs (AMD EPYC)."]}